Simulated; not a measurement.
{"material": "TaNi₃ on GaN(000-1)", "family": "contacts to nitride semiconductors", "design": {"semiconductor": "GaN", "face": "(000-1)", "contact": "TaNi3"}, "name": "TaNi₃ on GaN(000-1)", "semiconductor": "GaN", "semiconductor_face": "(000-1)", "contact": "TaNi3", "contact_structure": "relaxed from COD 1522612", "contact_space_group": "I4/mmm", "spin": "none, so any magnetic order is left out", "terminating_element": null, "segregated_element": null, "method": "Periodic cells of alternating semiconductor and contact, each with two interfaces and its own orientation of the contact, which takes the strain. The learned potential PET-MAD chose each cell's endings and arrangement. Our DFT code then relaxed all but the semiconductor's middle in r²SCAN (PAW, 480 eV). A barrier joins r²SCAN's Fermi level to the bulk's HSE06 band edges through the electrostatic potential in that middle, with spin–orbit coupling in the valence edge. It is the named face's, and the interface energy is the mean of that face's and the opposite one's. The interface energy is against the bulk semiconductor and the strained contact, whose strain energy is the learned potential's, at the chemical potentials given, which are in the middle of any range that is left free, and against the pure element for any added atoms. That with no reservoir has each cell at the potentials that favour it least, of those that the two crystals allow. A relaxation has settled once its forces are under 0.12 eV/Å and the next step promises under 0.03 eV, or once they are under 0.35 eV/Å and two steps have gained under 0.03 eV.", "check_against_measurements": {"summary": "This method failed its comparison with measurements on such contacts. Against published electron barriers of 13 contacts on GaN and AlN, it was 1.16 eV off (root mean square), though studies of n-type and p-type layers differ by more than that among themselves. Within one study, the difference between two contacts was 1.00 eV off, which is worse than the 0.42 eV of predicting none. AlGaN₂, BN, most compounds and interface energies are unchecked. That comparison came before the search was made to favour stoichiometric faces, and a rerun of most of its cases was still worse than predicting none. The calculated gaps of GaN and AlN are 3.15 and 5.61 eV, against a measured 3.43 (Liu et al., MRS Proceedings) and 6.02 (Physical Review B 82, 075208, 2010). So these values are this method's, and aren't known to be a real contact's.", "properties": {}}, "notes": ["on this polar face the barrier is rough, as the potential's slope in the semiconductor's middle is followed in a straight line to the face", "every interface is clean and at 0 K; the search lets the outer 3 to 4 Å of each crystal mix, which for a reactive metal can take up most or all of the contact, as that may be only 11 Å thick", "the search is short and can miss the lowest arrangement, and the barriers have no image lowering or band bending", "the k-mesh is shifted to leave out the zone's centre, so states at a band's very edge aren't sampled; a negative barrier means that the Fermi level lies in the band, and its size is rough", "VASP supplied the band edges' small steps from the k-mesh to the true extrema, and the spin–orbit shift", "in choosing the cells, any more or less N than a stoichiometric face has was priced at whichever end of the semiconductor's range of chemical potentials favours it least", "the search could add or remove outer atoms, so the element that meets the contact needn't be the one that usually ends this face"], "caution": "Some of these results are doubtful; see the notes after them.", "electron_barrier_eV": 1.34, "hole_barrier_eV": 1.81, "hse06_band_gap_eV": 3.15, "interface_energy_J_per_m2": 2.57, "interface_energy_with_no_reservoir_J_per_m2": 2.73, "values_are": "means over the cells", "cells_without_a_result": 0, "barrier_standard_error_eV": 0.18, "barrier_standard_error_is": "from these cells' scatter", "chemical_potentials_against_the_elements_eV": {"Ga": -0.65, "N": -0.65, "Ta": -0.68, "Ni": -0.23}, "cells": [{"contact_face": "(110)", "contact_strains_percent": [-0.5, -6.2], "area_angstrom2": 70.4, "formula": "Ga72N72Ni62Ta23", "electron_barrier_eV": 1.0, "hole_barrier_eV": 2.15, "interface_energy_J_per_m2": 2.44, "rough_electron_barrier_at_the_opposite_face_eV": 0.41, "k_mesh": [4, 4, 1], "largest_force_eV_per_angstrom": 0.086, "relaxation_settled": true, "thickest_mixed_layer_angstrom": 1.9, "contact_atoms": 85, "contact_atoms_over_3.6_angstrom_from_the_semiconductors": 57, "structure_from_the_learned_potential": {"lattice_angstrom": [[6.377, 5.523, 0.0], [-6.377, 5.523, 0.0], [3.066, -2.284, 38.388]], "species": ["Ni", "Ni", "Ni", "Ta", "Ta", "Ta", "Ni", "Ta", "Ni", "Ni", "Ni", "Ni", "Ni", "Ni", "Ni", "Ni", "Ga", "Ta", "Ni", "Ta", "Ni", "Ni", "Ta", "Ga", "Ga", "Ga", "N", "N", "N", "N", "Ga", "N", "N", "Ga", "N", "Ga", "N", "Ga", "Ga", "Ga", "N", "Ga", "Ga", "N", "N", "N", "N", "N", "Ga", "N", "N", "Ga", "Ga", "Ga", "Ga", "Ga", "Ga", "Ga", "Ga", "Ga", "Ga", "Ga", "N", "N", "N", "N", "N", "N", "N", "N", "Ga", "Ga", "Ga", "Ga", "Ga", "Ga", "Ga", "Ga", "N", "N", "N", "N", "N", "N", "N", "N", "Ga", "Ga", "Ga", "Ga", "Ga", "Ga", "Ga", "Ga", "N", "N", "N", "N", "N", "N", "N", "N", "Ga", "Ga", "Ga", "Ga", "Ga", "Ga", "Ga", "Ga", "N", "N", "N", "N", "N", "N", "N", "N", "Ga", "Ga", "Ga", "Ga", "Ga", "Ga", "Ga", "Ga", "N", "N", "N", "N", "N", "N", "N", "N", "Ga", "Ga", "Ga", "Ga", "Ga", "Ga", "Ga", "Ga", "N", "N", "N", "N", "N", "N", "N", "N", "Ga", "Ga", "Ga", "Ga", "Ga", "Ga", "Ga", "Ga", "N", "N", "N", "N", "N", "N", "N", "N", "Ta", "Ni", "Ta", "Ni", "Ni", "Ta", "Ta", "Ni", "Ni", "Ni", "Ni", "Ni", "Ni", "Ni", "Ni", "Ni", "Ta", "Ni", "Ta", "Ta", "Ta", "Ni", "Ni", "Ni", "Ni", "Ni", "Ni", "Ni", "Ni", "Ni", "Ni", "Ni", "Ni", "Ni", "Ni", "Ta", "Ta", "Ta", "Ta", "Ni", "Ni", "Ni", "Ni", "Ni", "Ni", "Ni", "Ni", "Ni", "Ni", "Ni", "Ni", "Ta", "Ta", "Ta", "Ta", "Ni", "Ni", "Ni", "Ni", "Ni", "Ni", "Ni", "Ni"], "cartesian_positions_angstrom": [[1.616, 5.366, -15.304], [-0.083, 9.329, -15.366], [-3.268, 6.597, -15.366], [2.368, 8.608, -15.274], [0.631, 1.756, -15.22], [-0.818, 5.936, -15.216], [-1.716, 2.277, -15.008], [4.054, 4.84, -15.075], [-1.754, 8.043, -14.053], [-4.934, 5.186, -14.164], [0.737, 7.376, -13.922], [-2.406, 4.577, -14.003], [2.21, 3.283, -14.03], [3.197, 6.734, -13.251], [-0.292, 3.443, -13.403], [5.663, 6.359, -13.108], [1.277, 5.26, -12.946], [-0.062, 9.368, -12.757], [-1.105, 6.139, -12.62], [-3.607, 6.708, -12.971], [2.446, 8.987, -12.703], [3.857, 4.399, -12.648], [-1.618, 2.697, -11.066], [0.012, 0.157, -10.824], [1.588, 2.819, -10.902], [3.159, 5.58, -10.748], [-4.719, 6.466, -10.129], [-1.566, 6.437, -9.954], [-3.099, 3.601, -10.043], [-0.022, 9.236, -10.234], [0.016, 5.51, -10.632], [4.776, 6.554, -10.013], [3.139, 3.713, -10.073], [-1.7, 8.229, -10.766], [-0.074, 3.596, -10.099], [1.596, 8.185, -10.716], [1.587, 6.424, -9.961], [-3.088, 5.444, -10.698], [4.782, 6.464, -8.04], [3.176, 3.701, -8.106], [-1.593, 8.308, -7.507], [-0.01, 3.656, -8.085], [1.599, 6.437, -8.037], [1.575, 8.302, -7.497], [-3.186, 5.514, -7.467], [6.398, 5.534, -7.518], [1.595, 2.762, -7.483], [0.015, 5.492, -7.451], [-0.008, 9.225, -8.162], [3.198, 5.528, -7.451], [-1.589, 2.766, -7.425], [-4.745, 6.458, -8.124], [-1.574, 6.444, -8.007], [-3.17, 3.672, -8.041], [-3.191, 5.518, -5.492], [-1.588, 8.297, -5.522], [-1.588, 2.763, -5.471], [0.003, 5.516, -5.488], [1.584, 8.292, -5.511], [0.012, 0.001, -5.519], [1.601, 2.764, -5.503], [3.192, 5.52, -5.485], [-4.781, 6.449, -4.884], [3.192, 3.678, -4.877], [-3.194, 3.674, -4.877], [-1.594, 6.447, -4.889], [0.002, 9.212, -4.885], [4.791, 6.438, -4.879], [0.01, 3.681, -4.87], [1.594, 6.454, -4.884], [-4.783, 6.443, -2.917], [3.188, 3.682, -2.917], [-3.188, 3.682, -2.917], [-1.594, 6.443, -2.917], [0.0, 9.204, -2.917], [4.783, 6.443, -2.917], [0.0, 3.682, -2.917], [1.594, 6.443, -2.917], [-3.188, 5.522, -2.277], [-1.594, 8.284, -2.277], [-1.594, 2.761, -2.277], [0.0, 5.522, -2.277], [1.594, 8.284, -2.277], [0.0, 0.0, -2.277], [1.594, 2.761, -2.277], [3.188, 5.522, -2.277], [-3.188, 5.522, -0.32], [-1.594, 8.284, -0.32], [-1.594, 2.761, -0.32], [0.0, 5.522, -0.32], [1.594, 8.284, -0.32], [0.0, 0.0, -0.32], [1.594, 2.761, -0.32], [3.188, 5.522, -0.32], [-4.783, 6.443, 0.32], [3.188, 3.682, 0.32], [-3.188, 3.682, 0.32], [-1.594, 6.443, 0.32], [0.0, 9.204, 0.32], [4.783, 6.443, 0.32], [0.0, 3.682, 0.32], [1.594, 6.443, 0.32], [-4.783, 6.443, 2.277], [3.188, 3.682, 2.277], [-3.188, 3.682, 2.277], [-1.594, 6.443, 2.277], [0.0, 9.204, 2.277], [4.783, 6.443, 2.277], [0.0, 3.682, 2.277], [1.594, 6.443, 2.277], [-3.188, 5.522, 2.917], [-1.594, 8.284, 2.917], [-1.594, 2.761, 2.917], [0.0, 5.522, 2.917], [1.594, 8.284, 2.917], [0.0, 0.0, 2.917], [1.594, 2.761, 2.917], [3.188, 5.522, 2.917], [-3.185, 5.53, 4.859], [-1.599, 8.293, 4.86], [-1.583, 2.755, 4.861], [0.006, 5.528, 4.86], [1.592, 8.28, 4.861], [-0.012, -0.004, 4.86], [1.596, 2.775, 4.865], [3.191, 5.525, 4.869], [-4.798, 6.448, 5.478], [3.191, 3.69, 5.541], [-3.182, 3.677, 5.475], [-1.584, 6.455, 5.499], [-0.004, 9.199, 5.52], [4.779, 6.44, 5.539], [-0.0, 3.692, 5.52], [1.599, 6.442, 5.529], [-3.16, 3.672, 7.397], [-4.826, 6.447, 7.402], [-1.565, 6.472, 7.433], [-0.016, 9.186, 7.462], [0.002, 3.709, 7.467], [1.605, 6.445, 7.474], [3.187, 3.688, 7.496], [4.773, 6.434, 7.494], [-3.193, 5.538, 7.94], [1.622, 8.307, 8.073], [1.584, 2.75, 8.088], [-1.585, 2.762, 8.111], [-0.012, 11.012, 8.117], [0.01, 5.555, 8.144], [-1.608, 8.281, 8.174], [3.174, 5.528, 8.198], [-3.235, 5.594, 9.81], [1.726, 8.375, 9.983], [1.527, 2.691, 10.018], [-1.543, 2.822, 10.059], [0.023, 10.91, 10.065], [0.01, 5.57, 10.119], [-1.652, 8.208, 10.148], [3.154, 5.556, 10.163], [-4.793, 6.377, 10.626], [-3.089, 3.833, 10.651], [0.05, 3.719, 10.684], [4.827, 6.45, 10.72], [-1.685, 6.348, 10.741], [0.014, 9.036, 10.768], [3.115, 3.665, 10.766], [1.596, 6.627, 10.85], [-2.469, 4.997, 12.372], [-4.958, 5.838, 12.517], [0.479, 7.864, 12.499], [-0.096, 4.206, 12.577], [2.825, 7.059, 12.581], [-1.007, 0.933, 12.687], [2.439, 3.65, 12.699], [-4.218, 3.687, 13.796], [-1.812, 2.973, 13.838], [-3.3, 7.065, 13.839], [-0.192, 9.917, 13.879], [-0.932, 6.374, 13.885], [0.668, 2.28, 13.94], [1.407, 5.651, 13.946], [3.831, 5.069, 13.992], [-2.577, 5.013, 15.137], [-1.76, 8.462, 15.135], [0.609, 7.816, 15.158], [2.984, 7.147, 15.17], [-4.952, 5.728, 15.184], [-0.193, 4.313, 15.21], [2.236, 3.632, 15.275], [-0.977, 0.938, 15.279], [-0.972, 6.414, 16.508], [3.81, 5.042, 16.541], [-4.177, 3.661, 16.511], [0.63, 2.271, 16.553], [-3.357, 7.101, 16.542], [1.413, 5.732, 16.544], [-0.184, 9.872, 16.542], [-1.786, 2.965, 16.563], [-0.178, 4.345, 17.848], [-1.768, 8.483, 17.825], [3.006, 7.107, 17.832], [-4.963, 5.725, 17.852], [0.619, 7.802, 17.85], [-0.977, 0.891, 17.866], [-2.57, 5.041, 17.823], [2.218, 3.651, 17.865], [1.409, 5.719, 19.139], [-0.173, 9.867, 19.155], [-1.778, 2.975, 19.148], [-3.366, 7.103, 19.142], [-0.974, 6.415, 19.167], [3.812, 5.014, 19.176], [-4.162, 3.676, 19.163], [0.619, 2.279, 19.188], [2.202, 3.641, 20.512], [0.615, 7.781, 20.505], [-0.974, 0.894, 20.477], [-2.548, 5.081, 20.509], [3.0, 7.084, 20.427], [-4.94, 5.756, 20.521], [-0.185, 4.36, 20.462], [-1.783, 8.45, 20.484], [3.806, 5.022, 21.758], [-4.146, 3.64, 21.686], [0.626, 2.257, 21.818], [-0.957, 6.477, 21.889], [1.389, 5.736, 21.815], [-0.152, 9.87, 21.708], [-1.789, 2.939, 21.755], [-3.366, 7.101, 21.922]]}, "structure_relaxed_in_r2scan": {"lattice_angstrom": [[6.377, 5.523, 0.0], [-6.377, 5.523, 0.0], [3.338, -2.043, 38.412]], "species": ["Ni", "Ni", "Ni", "Ta", "Ta", "Ta", "Ni", "Ta", "Ni", "Ni", "Ni", "Ni", "Ni", "Ni", "Ni", "Ni", "Ga", "Ta", "Ni", "Ta", "Ni", "Ni", "Ta", "Ga", "Ga", "Ga", "N", "N", "N", "N", "Ga", "N", "N", "Ga", "N", "Ga", "N", "Ga", "Ga", "Ga", "N", "Ga", "Ga", "N", "N", "N", "N", "N", "Ga", "N", "N", "Ga", "Ga", "Ga", "Ga", "Ga", "Ga", "Ga", "Ga", "Ga", "Ga", "Ga", "N", "N", "N", "N", "N", "N", "N", "N", "Ga", "Ga", "Ga", "Ga", "Ga", "Ga", "Ga", "Ga", "N", "N", "N", "N", "N", "N", "N", "N", "Ga", "Ga", "Ga", "Ga", "Ga", "Ga", "Ga", "Ga", "N", "N", "N", "N", "N", "N", "N", "N", "Ga", "Ga", "Ga", "Ga", "Ga", "Ga", "Ga", "Ga", "N", "N", "N", "N", "N", "N", "N", "N", "Ga", "Ga", "Ga", "Ga", "Ga", "Ga", "Ga", "Ga", "N", "N", "N", "N", "N", "N", "N", "N", "Ga", "Ga", "Ga", "Ga", "Ga", "Ga", "Ga", "Ga", "N", "N", "N", "N", "N", "N", "N", "N", "Ga", "Ga", "Ga", "Ga", "Ga", "Ga", "Ga", "Ga", "N", "N", "N", "N", "N", "N", "N", "N", "Ta", "Ni", "Ta", "Ni", "Ni", "Ta", "Ta", "Ni", "Ni", "Ni", "Ni", "Ni", "Ni", "Ni", "Ni", "Ni", "Ta", "Ni", "Ta", "Ta", "Ta", "Ni", "Ni", "Ni", "Ni", "Ni", "Ni", "Ni", "Ni", "Ni", "Ni", "Ni", "Ni", "Ni", "Ni", "Ta", "Ta", "Ta", "Ta", "Ni", "Ni", "Ni", "Ni", "Ni", "Ni", "Ni", "Ni", "Ni", "Ni", "Ni", "Ni", "Ta", "Ta", "Ta", "Ta", "Ni", "Ni", "Ni", "Ni", "Ni", "Ni", "Ni", "Ni"], "cartesian_positions_angstrom": [[1.372, 5.132, -15.265], [-0.365, 9.054, -15.327], [-3.551, 6.43, -15.29], [2.074, 8.304, -15.354], [0.361, 1.544, -15.195], [-1.085, 5.74, -15.22], [-2.039, 1.901, -15.0], [3.791, 4.586, -14.986], [-1.993, 7.768, -13.875], [-5.168, 4.922, -14.252], [0.474, 7.122, -13.853], [-2.739, 4.359, -14.187], [1.922, 2.976, -13.704], [2.907, 6.344, -13.274], [-0.742, 3.204, -13.428], [5.446, 6.116, -13.104], [0.898, 4.967, -12.964], [-0.15, 9.186, -12.755], [-1.417, 5.627, -12.61], [-3.923, 6.291, -12.835], [2.329, 8.634, -12.845], [3.727, 4.175, -12.536], [-1.55, 2.854, -11.062], [0.02, 0.145, -10.886], [1.659, 2.902, -10.98], [3.195, 5.678, -10.831], [-4.666, 6.501, -10.251], [-1.49, 6.554, -9.842], [-3.062, 3.661, -9.969], [0.006, 9.277, -10.192], [0.031, 5.652, -10.684], [4.83, 6.616, -10.077], [3.165, 3.785, -10.059], [-1.693, 8.266, -10.714], [-0.016, 3.661, -10.084], [1.66, 8.275, -10.711], [1.635, 6.485, -9.966], [-2.908, 5.5, -10.614], [4.814, 6.507, -8.113], [3.207, 3.742, -8.117], [-1.564, 8.369, -7.445], [0.025, 3.694, -8.104], [1.627, 6.47, -8.055], [1.6, 8.331, -7.469], [-3.173, 5.559, -7.464], [6.427, 5.572, -7.545], [1.627, 2.782, -7.499], [0.048, 5.52, -7.422], [0.018, 9.251, -8.17], [3.24, 5.57, -7.454], [-1.55, 2.792, -7.419], [-4.725, 6.49, -8.207], [-1.538, 6.5, -7.961], [-3.142, 3.697, -8.029], [-3.184, 5.545, -5.502], [-1.575, 8.329, -5.496], [-1.57, 2.775, -5.48], [0.026, 5.526, -5.479], [1.599, 8.31, -5.507], [0.027, 0.024, -5.55], [1.613, 2.772, -5.526], [3.214, 5.544, -5.503], [-4.773, 6.462, -4.879], [3.194, 3.701, -4.874], [-3.175, 3.7, -4.874], [-1.579, 6.467, -4.881], [0.018, 9.24, -4.874], [4.812, 6.452, -4.875], [0.026, 3.688, -4.862], [1.615, 6.467, -4.872], [-4.783, 6.443, -2.917], [3.188, 3.682, -2.917], [-3.188, 3.682, -2.917], [-1.594, 6.443, -2.917], [0.0, 9.204, -2.917], [4.783, 6.443, -2.917], [0.0, 3.682, -2.917], [1.594, 6.443, -2.917], [-3.188, 5.522, -2.277], [-1.594, 8.284, -2.277], [-1.594, 2.761, -2.277], [0.0, 5.522, -2.277], [1.594, 8.284, -2.277], [0.0, 0.0, -2.277], [1.594, 2.761, -2.277], [3.188, 5.522, -2.277], [-3.188, 5.522, -0.32], [-1.594, 8.284, -0.32], [-1.594, 2.761, -0.32], [0.0, 5.522, -0.32], [1.594, 8.284, -0.32], [0.0, 0.0, -0.32], [1.594, 2.761, -0.32], [3.188, 5.522, -0.32], [-4.783, 6.443, 0.32], [3.188, 3.682, 0.32], [-3.188, 3.682, 0.32], [-1.594, 6.443, 0.32], [0.0, 9.204, 0.32], [4.783, 6.443, 0.32], [0.0, 3.682, 0.32], [1.594, 6.443, 0.32], [-4.783, 6.443, 2.277], [3.188, 3.682, 2.277], [-3.188, 3.682, 2.277], [-1.594, 6.443, 2.277], [0.0, 9.204, 2.277], [4.783, 6.443, 2.277], [0.0, 3.682, 2.277], [1.594, 6.443, 2.277], [-3.188, 5.522, 2.917], [-1.594, 8.284, 2.917], [-1.594, 2.761, 2.917], [0.0, 5.522, 2.917], [1.594, 8.284, 2.917], [0.0, 0.0, 2.917], [1.594, 2.761, 2.917], [3.188, 5.522, 2.917], [-3.186, 5.528, 4.87], [-1.598, 8.29, 4.869], [-1.583, 2.753, 4.871], [0.007, 5.527, 4.871], [1.593, 8.279, 4.871], [-0.012, -0.007, 4.87], [1.594, 2.771, 4.875], [3.191, 5.522, 4.878], [-4.799, 6.445, 5.476], [3.191, 3.686, 5.529], [-3.18, 3.677, 5.467], [-1.584, 6.454, 5.491], [-0.003, 9.197, 5.512], [4.78, 6.438, 5.53], [-0.0, 3.69, 5.514], [1.602, 6.442, 5.52], [-3.16, 3.673, 7.402], [-4.824, 6.44, 7.416], [-1.566, 6.467, 7.441], [-0.015, 9.184, 7.471], [0.005, 3.707, 7.476], [1.609, 6.444, 7.483], [3.189, 3.684, 7.498], [4.774, 6.429, 7.5], [-3.192, 5.535, 7.932], [1.625, 8.309, 8.06], [1.588, 2.747, 8.077], [-1.584, 2.76, 8.093], [-0.013, 11.009, 8.112], [0.012, 5.553, 8.12], [-1.608, 8.278, 8.158], [3.18, 5.52, 8.183], [-3.226, 5.586, 9.819], [1.723, 8.366, 9.991], [1.528, 2.686, 10.022], [-1.542, 2.826, 10.06], [0.024, 10.911, 10.08], [0.021, 5.581, 10.121], [-1.65, 8.199, 10.152], [3.15, 5.55, 10.173], [-4.794, 6.37, 10.602], [-3.089, 3.834, 10.639], [0.052, 3.729, 10.651], [4.828, 6.453, 10.714], [-1.682, 6.338, 10.71], [0.019, 9.033, 10.743], [3.115, 3.655, 10.774], [1.611, 6.615, 10.79], [-2.489, 4.975, 12.413], [-4.956, 5.89, 12.547], [0.449, 7.936, 12.538], [-0.106, 4.142, 12.578], [2.761, 7.08, 12.642], [-1.042, 0.946, 12.69], [2.436, 3.616, 12.709], [-4.231, 3.688, 13.84], [-1.838, 2.976, 13.885], [-3.295, 7.069, 13.887], [-0.209, 9.932, 13.892], [-0.939, 6.377, 13.893], [0.647, 2.274, 13.996], [1.394, 5.622, 13.948], [3.819, 5.064, 13.997], [-2.588, 5.016, 15.195], [-1.759, 8.467, 15.162], [0.603, 7.795, 15.207], [2.97, 7.122, 15.195], [-4.959, 5.733, 15.211], [-0.206, 4.321, 15.225], [2.227, 3.627, 15.299], [-0.984, 0.943, 15.317], [-0.981, 6.408, 16.539], [3.803, 5.041, 16.561], [-4.181, 3.654, 16.529], [0.619, 2.273, 16.59], [-3.36, 7.093, 16.576], [1.401, 5.728, 16.578], [-0.189, 9.873, 16.576], [-1.794, 2.958, 16.589], [-0.189, 4.335, 17.878], [-1.771, 8.489, 17.855], [3.003, 7.106, 17.87], [-4.975, 5.716, 17.886], [0.618, 7.812, 17.883], [-0.98, 0.884, 17.895], [-2.588, 5.025, 17.86], [2.214, 3.652, 17.881], [1.407, 5.716, 19.156], [-0.182, 9.852, 19.199], [-1.785, 2.984, 19.189], [-3.382, 7.098, 19.138], [-0.98, 6.406, 19.164], [3.81, 5.003, 19.203], [-4.171, 3.674, 19.236], [0.603, 2.294, 19.216], [2.192, 3.649, 20.52], [0.598, 7.742, 20.562], [-0.98, 0.894, 20.485], [-2.543, 5.126, 20.575], [2.987, 7.078, 20.464], [-4.937, 5.774, 20.571], [-0.191, 4.397, 20.51], [-1.802, 8.386, 20.522], [3.806, 4.989, 21.721], [-4.151, 3.638, 21.745], [0.594, 2.307, 21.787], [-0.944, 6.508, 22.08], [1.38, 5.732, 21.887], [-0.148, 9.827, 21.699], [-1.798, 2.957, 21.756], [-3.401, 7.109, 22.037]]}}, {"contact_face": "(103)", "contact_strains_percent": [2.3, -2.6], "area_angstrom2": 70.4, "formula": "Ga72N73Ni50Ta18", "electron_barrier_eV": 1.42, "hole_barrier_eV": 1.73, "interface_energy_J_per_m2": 2.7, "rough_electron_barrier_at_the_opposite_face_eV": 0.26, "k_mesh": [4, 4, 1], "largest_force_eV_per_angstrom": 0.092, "relaxation_settled": true, "thickest_mixed_layer_angstrom": 0.2, "contact_atoms": 68, "contact_atoms_over_3.6_angstrom_from_the_semiconductors": 42, "structure_from_the_learned_potential": {"lattice_angstrom": [[6.377, 5.523, 0.0], [-6.377, 5.523, 0.0], [-1.286, 4.041, 36.003]], "species": ["Ni", "Ni", "Ni", "Ta", "Ta", "Ta", "Ni", "Ni", "Ni", "Ni", "Ni", "Ni", "Ni", "Ni", "Ni", "Ta", "Ta", "Ta", "N", "Ni", "Ni", "Ga", "Ga", "N", "Ga", "N", "N", "Ga", "Ga", "Ga", "N", "Ga", "N", "N", "N", "N", "Ga", "N", "N", "Ga", "Ga", "Ga", "Ga", "Ga", "N", "Ga", "N", "Ga", "N", "N", "N", "Ga", "N", "Ga", "Ga", "Ga", "Ga", "Ga", "Ga", "Ga", "Ga", "N", "N", "N", "N", "N", "N", "N", "N", "Ga", "Ga", "Ga", "Ga", "Ga", "Ga", "Ga", "Ga", "N", "N", "N", "N", "N", "N", "N", "N", "Ga", "Ga", "Ga", "Ga", "Ga", "Ga", "Ga", "Ga", "N", "N", "N", "N", "N", "N", "N", "N", "Ga", "Ga", "Ga", "Ga", "Ga", "Ga", "Ga", "Ga", "N", "N", "N", "N", "N", "N", "N", "N", "Ga", "Ga", "Ga", "Ga", "Ga", "Ga", "Ga", "Ga", "N", "N", "N", "N", "N", "N", "N", "N", "Ga", "Ga", "Ga", "Ga", "Ga", "Ga", "Ga", "Ga", "N", "N", "N", "N", "N", "N", "N", "N", "Ga", "Ga", "Ga", "Ga", "Ga", "Ga", "Ga", "Ga", "N", "N", "N", "N", "N", "N", "N", "N", "Ni", "Ni", "Ni", "Ta", "Ta", "Ta", "Ni", "Ni", "Ni", "Ni", "Ni", "Ni", "Ni", "Ni", "Ni", "Ta", "Ta", "Ta", "Ni", "Ni", "Ni", "Ni", "Ni", "Ni", "Ni", "Ni", "Ni", "Ta", "Ta", "Ta", "Ni", "Ni", "Ni", "Ni", "Ni", "Ni", "Ni", "Ni", "Ni", "Ta", "Ta", "Ta", "Ni", "Ni", "Ni", "Ni", "Ni", "Ni"], "cartesian_positions_angstrom": [[-0.698, 4.064, -15.735], [-0.687, 7.744, -15.719], [5.672, 5.955, -15.638], [1.851, 4.065, -15.265], [-4.604, 5.967, -15.215], [1.725, 7.822, -14.901], [-2.144, 5.941, -14.666], [4.352, 4.056, -14.629], [-2.179, 2.313, -14.576], [0.292, 5.814, -14.329], [0.279, 2.313, -14.223], [0.268, 9.874, -13.884], [2.833, 5.847, -13.715], [-3.502, 7.85, -13.68], [-3.57, 4.262, -13.511], [-1.064, 4.112, -13.18], [5.166, 6.165, -13.045], [-0.882, 7.582, -13.153], [1.064, 8.392, -12.966], [1.396, 4.163, -12.856], [-4.952, 6.228, -12.798], [-3.15, 5.601, -11.331], [3.04, 5.537, -11.289], [-0.153, 3.896, -11.309], [1.878, 2.708, -11.152], [-1.444, 6.772, -11.345], [4.902, 6.502, -10.998], [1.648, 8.469, -11.065], [-6.101, 5.598, -10.8], [0.059, 5.734, -10.675], [-3.168, 3.879, -10.313], [-1.516, 2.832, -10.382], [1.78, 6.675, -10.412], [-4.616, 6.614, -10.106], [3.172, 3.847, -10.154], [0.1, 9.335, -10.109], [-1.566, 8.754, -10.898], [-1.489, 2.848, -8.293], [-0.037, 5.652, -8.781], [-3.222, 3.831, -8.332], [1.686, 6.584, -8.456], [-4.729, 6.605, -8.173], [3.189, 3.761, -8.216], [0.038, 9.259, -8.178], [-1.57, 8.34, -7.525], [-0.008, 4.039, -7.702], [0.049, 0.077, -7.536], [4.816, 6.528, -7.901], [-3.164, 5.593, -7.513], [1.646, 8.332, -7.581], [3.178, 5.62, -7.573], [-1.479, 6.45, -7.852], [1.592, 2.902, -7.481], [-3.187, 5.539, -5.525], [-1.588, 8.314, -5.512], [-1.589, 2.769, -5.226], [-0.057, 5.465, -5.6], [1.586, 8.25, -5.596], [0.038, -0.006, -5.534], [1.633, 2.761, -5.51], [3.117, 5.53, -5.558], [-4.775, 6.442, -4.899], [3.199, 3.712, -4.899], [-3.201, 3.679, -4.933], [-1.614, 6.464, -4.88], [0.025, 9.211, -4.918], [4.768, 6.423, -4.967], [0.025, 3.624, -4.818], [1.55, 6.434, -4.913], [-4.783, 6.443, -2.917], [3.188, 3.682, -2.917], [-3.188, 3.682, -2.917], [-1.594, 6.443, -2.917], [0.0, 9.204, -2.917], [4.783, 6.443, -2.917], [0.0, 3.682, -2.917], [1.594, 6.443, -2.917], [-3.188, 5.522, -2.277], [-1.594, 8.284, -2.277], [-1.594, 2.761, -2.277], [0.0, 5.522, -2.277], [1.594, 8.284, -2.277], [0.0, 0.0, -2.277], [1.594, 2.761, -2.277], [3.188, 5.522, -2.277], [-3.188, 5.522, -0.32], [-1.594, 8.284, -0.32], [-1.594, 2.761, -0.32], [0.0, 5.522, -0.32], [1.594, 8.284, -0.32], [0.0, 0.0, -0.32], [1.594, 2.761, -0.32], [3.188, 5.522, -0.32], [-4.783, 6.443, 0.32], [3.188, 3.682, 0.32], [-3.188, 3.682, 0.32], [-1.594, 6.443, 0.32], [0.0, 9.204, 0.32], [4.783, 6.443, 0.32], [0.0, 3.682, 0.32], [1.594, 6.443, 0.32], [-4.783, 6.443, 2.277], [3.188, 3.682, 2.277], [-3.188, 3.682, 2.277], [-1.594, 6.443, 2.277], [0.0, 9.204, 2.277], [4.783, 6.443, 2.277], [0.0, 3.682, 2.277], [1.594, 6.443, 2.277], [-3.188, 5.522, 2.917], [-1.594, 8.284, 2.917], [-1.594, 2.761, 2.917], [0.0, 5.522, 2.917], [1.594, 8.284, 2.917], [0.0, 0.0, 2.917], [1.594, 2.761, 2.917], [3.188, 5.522, 2.917], [-3.194, 5.522, 4.864], [-1.599, 8.291, 4.864], [-1.598, 2.763, 4.872], [0.01, 5.523, 4.869], [1.604, 8.287, 4.87], [0.003, 0.01, 4.864], [1.59, 2.759, 4.864], [3.192, 5.527, 4.87], [-4.783, 6.445, 5.528], [3.174, 3.684, 5.505], [-3.184, 3.689, 5.53], [-1.597, 6.442, 5.477], [0.003, 9.213, 5.487], [4.789, 6.444, 5.525], [-0.003, 3.676, 5.51], [1.603, 6.448, 5.515], [-1.605, 6.438, 7.406], [0.017, 9.215, 7.42], [-0.01, 3.661, 7.455], [3.148, 3.689, 7.451], [4.793, 6.432, 7.478], [-4.778, 6.455, 7.483], [1.625, 6.454, 7.471], [-3.185, 3.707, 7.491], [-1.597, 8.293, 7.988], [-0.006, 5.519, 8.021], [1.588, 8.307, 8.091], [3.217, 5.51, 8.122], [-3.18, 5.561, 8.141], [-1.599, 2.747, 8.134], [0.017, 11.03, 8.144], [1.563, 2.76, 8.158], [-1.648, 8.291, 9.875], [-0.012, 5.589, 9.928], [1.608, 8.323, 10.053], [0.079, 10.978, 10.084], [-1.647, 2.764, 10.084], [-3.168, 5.63, 10.125], [3.25, 5.461, 10.105], [1.514, 2.761, 10.15], [1.652, 6.443, 10.448], [-3.212, 3.734, 10.632], [3.167, 3.623, 10.636], [-1.506, 6.543, 10.717], [-0.067, 9.113, 10.747], [-0.09, 3.766, 10.749], [4.852, 6.418, 10.784], [-4.812, 6.451, 10.879], [1.359, 6.316, 12.203], [-3.033, 8.179, 12.312], [-3.033, 4.401, 12.409], [-0.579, 8.083, 12.507], [-0.581, 4.438, 12.635], [-0.914, 0.814, 12.735], [-4.728, 6.33, 12.978], [1.806, 4.342, 13.415], [1.773, 8.254, 13.43], [-2.144, 6.291, 13.746], [4.289, 4.412, 13.743], [-2.109, 2.657, 13.816], [0.268, 10.021, 14.183], [0.268, 2.599, 14.204], [0.27, 6.28, 14.268], [2.775, 6.291, 14.661], [2.775, 2.54, 14.764], [-3.632, 4.538, 14.799], [-1.108, 8.12, 15.2], [-1.135, 4.466, 15.277], [5.196, 6.303, 15.282], [1.326, 4.428, 15.794], [1.327, 8.148, 15.792], [-5.094, 6.318, 15.702], [-2.614, 2.63, 16.297], [-2.577, 6.3, 16.318], [3.777, 4.438, 16.253], [-0.13, 9.99, 16.749], [-0.143, 2.614, 16.804], [-0.097, 6.286, 16.784], [-4.043, 4.484, 17.323], [2.342, 2.594, 17.31], [2.371, 6.287, 17.253], [-1.564, 4.457, 17.817], [-1.551, 8.133, 17.756], [4.804, 6.302, 17.795], [0.92, 8.148, 18.258], [-5.5, 6.312, 18.352], [0.911, 4.432, 18.298], [3.39, 4.422, 18.79], [-3.007, 2.645, 18.843], [-3.018, 6.298, 18.832], [-0.504, 9.992, 19.276], [-0.545, 2.593, 19.385], [-0.521, 6.29, 19.275], [-4.463, 4.516, 19.871], [1.901, 2.596, 19.897], [1.974, 6.278, 19.796]]}, "structure_relaxed_in_r2scan": {"lattice_angstrom": [[6.377, 5.523, 0.0], [-6.377, 5.523, 0.0], [-1.155, 4.024, 35.85]], "species": ["Ni", "Ni", "Ni", "Ta", "Ta", "Ta", "Ni", "Ni", "Ni", "Ni", "Ni", "Ni", "Ni", "Ni", "Ni", "Ta", "Ta", "Ta", "N", "Ni", "Ni", "Ga", "Ga", "N", "Ga", "N", "N", "Ga", "Ga", "Ga", "N", "Ga", "N", "N", "N", "N", "Ga", "N", "N", "Ga", "Ga", "Ga", "Ga", "Ga", "N", "Ga", "N", "Ga", "N", "N", "N", "Ga", "N", "Ga", "Ga", "Ga", "Ga", "Ga", "Ga", "Ga", "Ga", "N", "N", "N", "N", "N", "N", "N", "N", "Ga", "Ga", "Ga", "Ga", "Ga", "Ga", "Ga", "Ga", "N", "N", "N", "N", "N", "N", "N", "N", "Ga", "Ga", "Ga", "Ga", "Ga", "Ga", "Ga", "Ga", "N", "N", "N", "N", "N", "N", "N", "N", "Ga", "Ga", "Ga", "Ga", "Ga", "Ga", "Ga", "Ga", "N", "N", "N", "N", "N", "N", "N", "N", "Ga", "Ga", "Ga", "Ga", "Ga", "Ga", "Ga", "Ga", "N", "N", "N", "N", "N", "N", "N", "N", "Ga", "Ga", "Ga", "Ga", "Ga", "Ga", "Ga", "Ga", "N", "N", "N", "N", "N", "N", "N", "N", "Ga", "Ga", "Ga", "Ga", "Ga", "Ga", "Ga", "Ga", "N", "N", "N", "N", "N", "N", "N", "N", "Ni", "Ni", "Ni", "Ta", "Ta", "Ta", "Ni", "Ni", "Ni", "Ni", "Ni", "Ni", "Ni", "Ni", "Ni", "Ta", "Ta", "Ta", "Ni", "Ni", "Ni", "Ni", "Ni", "Ni", "Ni", "Ni", "Ni", "Ta", "Ta", "Ta", "Ni", "Ni", "Ni", "Ni", "Ni", "Ni", "Ni", "Ni", "Ni", "Ta", "Ta", "Ta", "Ni", "Ni", "Ni", "Ni", "Ni", "Ni"], "cartesian_positions_angstrom": [[-0.772, 4.07, -15.63], [-0.784, 7.748, -15.527], [5.573, 5.958, -15.428], [1.799, 4.084, -15.11], [-4.716, 5.928, -14.971], [1.596, 7.866, -14.667], [-2.213, 5.966, -14.546], [4.264, 4.062, -14.432], [-2.291, 2.284, -14.524], [0.266, 5.773, -14.118], [0.258, 2.326, -14.089], [0.17, 9.897, -13.522], [2.758, 5.855, -13.432], [-3.571, 7.834, -13.554], [-3.682, 4.34, -13.333], [-1.241, 4.028, -13.215], [5.072, 6.278, -12.912], [-1.004, 7.465, -12.908], [0.909, 8.277, -12.748], [1.27, 4.055, -12.709], [-5.049, 6.331, -12.535], [-3.184, 5.447, -11.112], [3.098, 5.56, -10.97], [0.04, 3.673, -10.048], [1.679, 2.739, -10.789], [-1.453, 6.539, -11.082], [4.817, 6.416, -10.176], [1.556, 8.311, -10.831], [-6.23, 5.516, -10.677], [0.193, 5.419, -10.95], [-3.195, 3.689, -10.13], [-1.571, 2.772, -10.839], [1.593, 6.499, -10.117], [-4.607, 6.46, -10.051], [3.164, 3.78, -10.024], [0.056, 9.247, -9.98], [-1.61, 8.666, -10.759], [-1.583, 2.775, -7.508], [0.037, 5.548, -7.486], [-3.174, 3.692, -8.196], [1.625, 6.486, -8.183], [-4.734, 6.48, -8.126], [3.18, 3.741, -8.115], [0.051, 9.239, -8.08], [-1.581, 8.327, -7.47], [0.022, 3.69, -8.137], [0.026, 0.047, -7.482], [4.799, 6.457, -8.194], [-3.16, 5.526, -7.472], [1.628, 8.303, -7.464], [3.206, 5.571, -7.481], [-1.569, 6.473, -7.826], [1.618, 2.788, -7.454], [-3.191, 5.517, -5.49], [-1.585, 8.323, -5.483], [-1.587, 2.769, -5.549], [0.035, 5.526, -5.496], [1.612, 8.293, -5.523], [0.007, 0.03, -5.528], [1.607, 2.776, -5.514], [3.204, 5.553, -5.531], [-4.77, 6.456, -4.875], [3.196, 3.708, -4.875], [-3.174, 3.686, -4.874], [-1.581, 6.456, -4.893], [0.017, 9.227, -4.881], [4.794, 6.462, -4.876], [0.006, 3.689, -4.882], [1.608, 6.457, -4.872], [-4.783, 6.443, -2.917], [3.188, 3.682, -2.917], [-3.188, 3.682, -2.917], [-1.594, 6.443, -2.917], [0.0, 9.204, -2.917], [4.783, 6.443, -2.917], [0.0, 3.682, -2.917], [1.594, 6.443, -2.917], [-3.188, 5.522, -2.277], [-1.594, 8.284, -2.277], [-1.594, 2.761, -2.277], [0.0, 5.522, -2.277], [1.594, 8.284, -2.277], [0.0, 0.0, -2.277], [1.594, 2.761, -2.277], [3.188, 5.522, -2.277], [-3.188, 5.522, -0.32], [-1.594, 8.284, -0.32], [-1.594, 2.761, -0.32], [0.0, 5.522, -0.32], [1.594, 8.284, -0.32], [0.0, 0.0, -0.32], [1.594, 2.761, -0.32], [3.188, 5.522, -0.32], [-4.783, 6.443, 0.32], [3.188, 3.682, 0.32], [-3.188, 3.682, 0.32], [-1.594, 6.443, 0.32], [0.0, 9.204, 0.32], [4.783, 6.443, 0.32], [0.0, 3.682, 0.32], [1.594, 6.443, 0.32], [-4.783, 6.443, 2.277], [3.188, 3.682, 2.277], [-3.188, 3.682, 2.277], [-1.594, 6.443, 2.277], [0.0, 9.204, 2.277], [4.783, 6.443, 2.277], [0.0, 3.682, 2.277], [1.594, 6.443, 2.277], [-3.188, 5.522, 2.917], [-1.594, 8.284, 2.917], [-1.594, 2.761, 2.917], [0.0, 5.522, 2.917], [1.594, 8.284, 2.917], [0.0, 0.0, 2.917], [1.594, 2.761, 2.917], [3.188, 5.522, 2.917], [-3.194, 5.519, 4.876], [-1.602, 8.288, 4.875], [-1.599, 2.758, 4.881], [0.006, 5.52, 4.879], [1.601, 8.284, 4.88], [0.001, 0.006, 4.871], [1.586, 2.757, 4.873], [3.189, 5.523, 4.879], [-4.786, 6.443, 5.518], [3.172, 3.682, 5.5], [-3.184, 3.685, 5.521], [-1.597, 6.442, 5.475], [0.001, 9.211, 5.481], [4.787, 6.439, 5.518], [-0.005, 3.675, 5.502], [1.601, 6.444, 5.51], [-1.604, 6.438, 7.422], [0.011, 9.213, 7.428], [-0.015, 3.66, 7.463], [3.148, 3.687, 7.462], [4.793, 6.427, 7.486], [-4.785, 6.45, 7.487], [1.619, 6.446, 7.483], [-3.187, 3.699, 7.498], [-1.6, 8.294, 7.984], [-0.008, 5.514, 8.026], [1.584, 8.3, 8.071], [3.214, 5.51, 8.117], [-3.185, 5.554, 8.11], [-1.599, 2.74, 8.123], [0.013, 11.026, 8.142], [1.561, 2.758, 8.14], [-1.65, 8.292, 9.891], [-0.014, 5.582, 9.958], [1.604, 8.314, 10.047], [0.079, 10.97, 10.107], [-1.648, 2.749, 10.096], [-3.168, 5.618, 10.11], [3.244, 5.473, 10.119], [1.507, 2.758, 10.146], [1.644, 6.445, 10.454], [-3.213, 3.735, 10.589], [3.155, 3.628, 10.628], [-1.533, 6.534, 10.659], [-0.067, 9.104, 10.735], [-0.089, 3.756, 10.751], [4.858, 6.41, 10.795], [-4.796, 6.447, 10.836], [1.335, 6.302, 12.23], [-3.014, 8.19, 12.284], [-3.032, 4.335, 12.396], [-0.537, 8.115, 12.536], [-0.589, 4.382, 12.655], [-0.929, 0.819, 12.772], [-4.72, 6.322, 12.947], [1.787, 4.317, 13.421], [1.769, 8.24, 13.442], [-2.159, 6.281, 13.71], [4.258, 4.417, 13.736], [-2.138, 2.622, 13.829], [0.237, 10.016, 14.178], [0.236, 2.58, 14.227], [0.23, 6.255, 14.282], [2.749, 6.271, 14.684], [2.764, 2.513, 14.755], [-3.639, 4.538, 14.787], [-1.123, 8.112, 15.211], [-1.151, 4.443, 15.3], [5.178, 6.289, 15.301], [1.314, 4.41, 15.805], [1.305, 8.13, 15.784], [-5.108, 6.308, 15.726], [-2.625, 2.615, 16.319], [-2.581, 6.285, 16.297], [3.771, 4.423, 16.255], [-0.125, 9.975, 16.773], [-0.141, 2.6, 16.835], [-0.095, 6.266, 16.794], [-4.037, 4.461, 17.332], [2.35, 2.576, 17.31], [2.373, 6.274, 17.262], [-1.552, 4.43, 17.84], [-1.539, 8.12, 17.749], [4.816, 6.293, 17.826], [0.933, 8.128, 18.27], [-5.488, 6.301, 18.388], [0.917, 4.409, 18.328], [3.404, 4.417, 18.78], [-2.992, 2.626, 18.879], [-2.994, 6.272, 18.801], [-0.485, 9.99, 19.296], [-0.529, 2.583, 19.419], [-0.484, 6.258, 19.29], [-4.449, 4.511, 19.902], [1.937, 2.59, 19.905], [1.991, 6.242, 19.804]]}}, {"contact_face": "(103)", "contact_strains_percent": [6.6, -6.5], "area_angstrom2": 70.4, "formula": "Ga72N73Ni52Ta18", "electron_barrier_eV": 1.6, "hole_barrier_eV": 1.55, "interface_energy_J_per_m2": 2.56, "rough_electron_barrier_at_the_opposite_face_eV": -0.02, "k_mesh": [4, 2, 1], "largest_force_eV_per_angstrom": 1.047, "relaxation_settled": false, "thickest_mixed_layer_angstrom": 0.0, "contact_atoms": 70, "contact_atoms_over_3.6_angstrom_from_the_semiconductors": 44, "structure_from_the_learned_potential": {"lattice_angstrom": [[-3.188, 5.523, 0.0], [-7.971, -8.284, 0.0], [3.549, 4.542, 36.299]], "species": ["Ni", "Ni", "Ni", "Ta", "Ta", "Ta", "Ni", "Ni", "Ni", "Ni", "Ni", "Ni", "Ni", "Ni", "Ni", "Ta", "Ta", "Ta", "N", "Ni", "Ni", "Ga", "Ga", "N", "Ga", "Ga", "N", "N", "Ga", "N", "Ga", "N", "Ga", "N", "N", "Ga", "N", "N", "Ga", "Ga", "Ga", "N", "Ga", "Ga", "N", "Ga", "N", "Ga", "N", "N", "N", "N", "Ga", "Ga", "Ga", "Ga", "Ga", "Ga", "Ga", "Ga", "Ga", "N", "N", "N", "N", "N", "N", "N", "N", "Ga", "Ga", "Ga", "Ga", "Ga", "Ga", "Ga", "Ga", "N", "N", "N", "N", "N", "N", "N", "N", "Ga", "Ga", "Ga", "Ga", "Ga", "Ga", "Ga", "Ga", "N", "N", "N", "N", "N", "N", "N", "N", "Ga", "Ga", "Ga", "Ga", "Ga", "Ga", "Ga", "Ga", "N", "N", "N", "N", "N", "N", "N", "N", "Ga", "Ga", "Ga", "Ga", "Ga", "Ga", "Ga", "Ga", "N", "N", "N", "N", "N", "N", "N", "N", "Ga", "Ga", "Ga", "Ga", "Ga", "Ga", "Ga", "Ga", "N", "N", "N", "N", "N", "N", "N", "N", "Ga", "Ga", "Ga", "Ga", "Ga", "Ga", "Ga", "Ga", "N", "N", "N", "N", "N", "N", "N", "N", "Ni", "Ni", "Ni", "Ni", "Ni", "Ta", "Ta", "Ta", "Ni", "Ni", "Ni", "Ni", "Ni", "Ni", "Ni", "Ni", "Ni", "Ta", "Ta", "Ta", "Ni", "Ni", "Ni", "Ni", "Ni", "Ni", "Ni", "Ni", "Ni", "Ta", "Ta", "Ta", "Ni", "Ni", "Ni", "Ni", "Ni", "Ni", "Ni", "Ni", "Ni", "Ta", "Ta", "Ta", "Ni", "Ni", "Ni", "Ni", "Ni", "Ni"], "cartesian_positions_angstrom": [[-3.209, -1.704, -15.738], [-6.931, -2.552, -15.722], [-2.729, 4.717, -15.63], [-3.699, 0.653, -15.318], [-7.972, -6.706, -15.219], [-7.514, -0.257, -15.054], [-8.503, -4.404, -14.58], [-4.798, -3.412, -14.616], [-4.3, 2.933, -14.545], [-5.272, -1.056, -14.28], [-9.07, -2.055, -14.144], [-1.572, -0.242, -14.069], [-2.073, 2.076, -13.698], [-5.957, 1.204, -13.586], [-6.328, -5.206, -13.616], [-3.218, -1.911, -13.174], [-6.766, -2.801, -13.186], [-2.64, 4.306, -13.017], [-8.69, -3.332, -12.752], [-3.837, 0.601, -12.948], [-7.902, -6.917, -12.779], [-6.296, -0.068, -11.433], [-4.615, 2.355, -11.36], [-6.419, -2.138, -11.303], [-6.417, -5.706, -11.124], [-9.378, -5.822, -11.084], [-3.081, 3.648, -11.06], [-3.103, -2.046, -11.152], [-3.125, -0.114, -10.823], [-4.716, -4.953, -10.491], [-4.764, -2.994, -10.654], [-4.781, 0.723, -10.201], [-8.132, -3.0, -10.768], [-9.521, -1.938, -10.042], [-7.955, -4.781, -10.127], [-0.013, 0.07, -10.71], [-1.645, 0.78, -10.009], [-4.795, -2.856, -8.769], [-4.752, -4.844, -8.483], [-4.817, 0.816, -8.238], [-7.943, -4.708, -8.193], [-7.91, -2.864, -7.485], [-9.496, -1.905, -8.115], [-1.642, 0.826, -8.096], [-3.18, 5.474, -7.496], [-3.431, -2.025, -7.688], [-4.853, 2.67, -7.517], [-6.18, -2.023, -7.72], [-3.241, -0.09, -7.486], [-6.393, -0.084, -7.547], [-6.326, -5.573, -7.54], [-9.578, -5.593, -7.502], [-3.235, 3.609, -7.815], [-7.977, -2.79, -5.49], [-6.419, 0.024, -5.536], [-4.792, 2.724, -5.462], [-6.336, -5.51, -5.559], [-4.79, -2.706, -5.554], [-3.202, 0.002, -5.501], [-9.532, -5.545, -5.496], [0.008, 0.005, -5.49], [-9.564, -1.838, -4.902], [-4.79, -4.562, -4.891], [-3.158, -1.826, -4.852], [-7.952, -4.63, -4.894], [-6.416, -1.813, -4.865], [-4.8, 0.898, -4.888], [-3.177, 3.664, -4.917], [-1.594, 0.909, -4.894], [-9.565, -1.841, -2.917], [-4.783, -4.602, -2.917], [-3.188, -1.841, -2.917], [-7.971, -4.602, -2.917], [-6.377, -1.841, -2.917], [-4.783, 0.92, -2.917], [-3.188, 3.682, -2.917], [-1.594, 0.92, -2.917], [-7.971, -2.761, -2.277], [-6.377, 0.0, -2.277], [-4.783, 2.761, -2.277], [-6.377, -5.522, -2.277], [-4.783, -2.761, -2.277], [-3.188, 0.0, -2.277], [-9.565, -5.522, -2.277], [0.0, 0.0, -2.277], [-7.971, -2.761, -0.32], [-6.377, 0.0, -0.32], [-4.783, 2.761, -0.32], [-6.377, -5.522, -0.32], [-4.783, -2.761, -0.32], [-3.188, 0.0, -0.32], [-9.565, -5.522, -0.32], [0.0, 0.0, -0.32], [-9.565, -1.841, 0.32], [-4.783, -4.602, 0.32], [-3.188, -1.841, 0.32], [-7.971, -4.602, 0.32], [-6.377, -1.841, 0.32], [-4.783, 0.92, 0.32], [-3.188, 3.682, 0.32], [-1.594, 0.92, 0.32], [-9.565, -1.841, 2.277], [-4.783, -4.602, 2.277], [-3.188, -1.841, 2.277], [-7.971, -4.602, 2.277], [-6.377, -1.841, 2.277], [-4.783, 0.92, 2.277], [-3.188, 3.682, 2.277], [-1.594, 0.92, 2.277], [-7.971, -2.761, 2.917], [-6.377, 0.0, 2.917], [-4.783, 2.761, 2.917], [-6.377, -5.522, 2.917], [-4.783, -2.761, 2.917], [-3.188, 0.0, 2.917], [-9.565, -5.522, 2.917], [0.0, 0.0, 2.917], [-7.976, -2.756, 4.88], [-6.386, -0.002, 4.864], [-4.776, 2.761, 4.854], [-6.383, -5.52, 4.873], [-4.795, -2.761, 4.865], [-3.18, 0.005, 4.867], [-9.551, -5.518, 4.87], [0.01, 0.008, 4.869], [-9.565, -1.829, 5.546], [-4.793, -4.604, 5.512], [-3.19, -1.85, 5.466], [-7.964, -4.594, 5.544], [-6.386, -1.838, 5.525], [-4.792, 0.919, 5.476], [-3.178, 3.685, 5.493], [-1.579, 0.928, 5.509], [-3.185, -1.86, 7.397], [-3.163, 3.689, 7.433], [-4.799, 0.915, 7.414], [-4.803, -4.605, 7.457], [-6.406, -1.831, 7.483], [-1.564, 0.923, 7.465], [-7.958, -4.58, 7.507], [-9.572, -1.825, 7.513], [-3.192, -0.014, 7.958], [-4.762, 2.763, 8.026], [-4.791, -2.762, 8.061], [-6.4, 0.019, 8.102], [-9.552, -5.506, 8.119], [-11.143, -2.787, 8.135], [-7.993, -2.75, 8.176], [-6.371, -5.501, 8.21], [-3.187, -0.043, 9.871], [-4.772, 2.73, 9.955], [-4.791, -2.721, 9.99], [-6.388, 0.036, 10.067], [-9.544, -5.534, 10.068], [-3.167, 5.471, 10.12], [-8.05, -2.701, 10.157], [-6.341, -5.501, 10.197], [-1.611, 0.876, 10.449], [-4.746, 0.897, 10.502], [-3.16, -1.856, 10.515], [-6.394, -1.809, 10.594], [-9.64, -1.808, 10.834], [-3.189, 3.592, 10.818], [-7.986, -4.568, 10.834], [-4.721, -4.504, 10.876], [-1.958, 0.926, 12.241], [-4.315, 0.553, 12.274], [-2.764, -1.641, 12.321], [-6.354, -2.155, 12.383], [-7.332, -7.016, 12.634], [-3.504, 2.899, 12.775], [-4.372, -3.784, 12.833], [-7.834, -4.525, 12.883], [-8.411, -2.236, 13.655], [-0.898, -0.429, 13.754], [-4.65, -1.372, 13.77], [-5.786, -5.418, 14.059], [-1.321, 2.038, 14.119], [-5.353, 1.135, 14.162], [-9.904, -4.01, 14.441], [-6.26, -3.132, 14.534], [-2.471, -2.141, 14.625], [-3.058, 0.233, 14.881], [-6.756, -0.733, 14.966], [-7.256, -7.199, 15.14], [-7.775, -4.827, 15.576], [-3.515, 2.551, 15.501], [-4.122, -3.904, 15.545], [-8.278, -2.51, 16.086], [-0.903, -0.68, 16.149], [-4.577, -1.557, 16.136], [-5.625, -5.705, 16.598], [-1.404, 1.644, 16.582], [-5.108, 0.754, 16.584], [-9.878, -4.292, 17.034], [-2.446, -2.447, 17.111], [-6.132, -3.352, 17.095], [-10.39, -1.964, 17.655], [-2.961, -0.087, 17.568], [-6.662, -0.998, 17.566], [-7.713, -5.141, 18.068], [-3.468, 2.236, 18.053], [-7.184, 1.309, 18.123], [-8.226, -2.806, 18.542], [-3.999, 4.548, 18.668], [-4.515, -1.863, 18.598], [-1.315, 1.379, 19.103], [-5.024, 0.478, 19.138], [-8.754, -0.48, 19.134], [-9.807, -4.548, 19.547], [-5.549, 2.818, 19.647], [-6.053, -3.645, 19.611], [-10.339, -2.266, 20.191], [-2.872, -0.356, 20.164], [-6.584, -1.301, 20.12]]}, "structure_relaxed_in_r2scan": {"lattice_angstrom": [[-3.188, 5.523, 0.0], [-7.971, -8.284, 0.0], [3.5, 4.063, 35.952]], "species": ["Ni", "Ni", "Ni", "Ta", "Ta", "Ta", "Ni", "Ni", "Ni", "Ni", "Ni", "Ni", "Ni", "Ni", "Ni", "Ta", "Ta", "Ta", "N", "Ni", "Ni", "Ga", "Ga", "N", "Ga", "Ga", "N", "N", "Ga", "N", "Ga", "N", "Ga", "N", "N", "Ga", "N", "N", "Ga", "Ga", "Ga", "N", "Ga", "Ga", "N", "Ga", "N", "Ga", "N", "N", "N", "N", "Ga", "Ga", "Ga", "Ga", "Ga", "Ga", "Ga", "Ga", "Ga", "N", "N", "N", "N", "N", "N", "N", "N", "Ga", "Ga", "Ga", "Ga", "Ga", "Ga", "Ga", "Ga", "N", "N", "N", "N", "N", "N", "N", "N", "Ga", "Ga", "Ga", "Ga", "Ga", "Ga", "Ga", "Ga", "N", "N", "N", "N", "N", "N", "N", "N", "Ga", "Ga", "Ga", "Ga", "Ga", "Ga", "Ga", "Ga", "N", "N", "N", "N", "N", "N", "N", "N", "Ga", "Ga", "Ga", "Ga", "Ga", "Ga", "Ga", "Ga", "N", "N", "N", "N", "N", "N", "N", "N", "Ga", "Ga", "Ga", "Ga", "Ga", "Ga", "Ga", "Ga", "N", "N", "N", "N", "N", "N", "N", "N", "Ga", "Ga", "Ga", "Ga", "Ga", "Ga", "Ga", "Ga", "N", "N", "N", "N", "N", "N", "N", "N", "Ni", "Ni", "Ni", "Ni", "Ni", "Ta", "Ta", "Ta", "Ni", "Ni", "Ni", "Ni", "Ni", "Ni", "Ni", "Ni", "Ni", "Ta", "Ta", "Ta", "Ni", "Ni", "Ni", "Ni", "Ni", "Ni", "Ni", "Ni", "Ni", "Ta", "Ta", "Ta", "Ni", "Ni", "Ni", "Ni", "Ni", "Ni", "Ni", "Ni", "Ni", "Ta", "Ta", "Ta", "Ni", "Ni", "Ni", "Ni", "Ni", "Ni"], "cartesian_positions_angstrom": [[-3.204, -1.194, -15.267], [-6.879, -2.047, -15.346], [-2.711, 5.311, -15.407], [-3.676, 1.168, -14.916], [-7.982, -6.165, -14.842], [-7.455, 0.271, -14.704], [-8.327, -3.812, -14.272], [-4.764, -2.878, -14.235], [-4.342, 3.447, -14.146], [-5.234, -0.546, -13.832], [-8.984, -1.463, -13.831], [-1.661, 0.276, -13.66], [-2.124, 2.588, -13.197], [-6.004, 1.689, -13.172], [-6.273, -4.676, -13.268], [-3.214, -1.463, -12.679], [-6.647, -2.26, -12.777], [-2.52, 4.91, -13.068], [-8.56, -2.839, -12.527], [-3.913, 1.062, -12.545], [-7.909, -6.48, -12.495], [-6.296, 0.31, -11.134], [-4.591, 2.751, -10.878], [-6.443, -1.765, -10.666], [-6.435, -5.417, -10.878], [-9.56, -5.415, -10.814], [-3.184, 3.784, -9.972], [-3.132, -1.712, -10.339], [-3.097, 0.294, -10.588], [-4.758, -4.619, -10.125], [-4.798, -2.752, -10.403], [-4.828, 0.985, -9.978], [-8.208, -2.749, -10.562], [-9.592, -1.67, -9.904], [-7.97, -4.519, -9.956], [-0.042, 0.147, -10.611], [-1.555, 1.086, -9.869], [-4.761, -2.718, -7.788], [-4.795, -4.648, -8.19], [-4.792, 0.978, -8.09], [-7.974, -4.568, -8.065], [-7.973, -2.703, -7.438], [-9.597, -1.756, -8.021], [-1.567, 1.019, -7.991], [-3.184, 5.567, -7.388], [-3.08, -1.733, -8.251], [-4.785, 2.828, -7.478], [-6.418, -1.773, -8.0], [-3.189, 0.041, -7.471], [-6.385, 0.042, -7.467], [-6.37, -5.442, -7.397], [-9.559, -5.442, -7.369], [-3.157, 3.737, -8.1], [-7.978, -2.742, -5.487], [-6.37, 0.029, -5.508], [-4.787, 2.793, -5.53], [-6.382, -5.49, -5.482], [-4.769, -2.752, -5.539], [-3.194, 0.016, -5.523], [-9.575, -5.491, -5.458], [-0.004, 0.018, -5.471], [-9.561, -1.814, -4.858], [-4.772, -4.571, -4.888], [-3.205, -1.829, -4.905], [-7.971, -4.573, -4.85], [-6.354, -1.828, -4.91], [-4.785, 0.945, -4.886], [-3.206, 3.7, -4.852], [-1.607, 0.936, -4.86], [-9.565, -1.841, -2.917], [-4.783, -4.602, -2.917], [-3.188, -1.841, -2.917], [-7.971, -4.602, -2.917], [-6.377, -1.841, -2.917], [-4.783, 0.92, -2.917], [-3.188, 3.682, -2.917], [-1.594, 0.92, -2.917], [-7.971, -2.761, -2.277], [-6.377, 0.0, -2.277], [-4.783, 2.761, -2.277], [-6.377, -5.522, -2.277], [-4.783, -2.761, -2.277], [-3.188, 0.0, -2.277], [-9.565, -5.522, -2.277], [0.0, 0.0, -2.277], [-7.971, -2.761, -0.32], [-6.377, 0.0, -0.32], [-4.783, 2.761, -0.32], [-6.377, -5.522, -0.32], [-4.783, -2.761, -0.32], [-3.188, 0.0, -0.32], [-9.565, -5.522, -0.32], [0.0, 0.0, -0.32], [-9.565, -1.841, 0.32], [-4.783, -4.602, 0.32], [-3.188, -1.841, 0.32], [-7.971, -4.602, 0.32], [-6.377, -1.841, 0.32], [-4.783, 0.92, 0.32], [-3.188, 3.682, 0.32], [-1.594, 0.92, 0.32], [-9.565, -1.841, 2.277], [-4.783, -4.602, 2.277], [-3.188, -1.841, 2.277], [-7.971, -4.602, 2.277], [-6.377, -1.841, 2.277], [-4.783, 0.92, 2.277], [-3.188, 3.682, 2.277], [-1.594, 0.92, 2.277], [-7.971, -2.761, 2.917], [-6.377, 0.0, 2.917], [-4.783, 2.761, 2.917], [-6.377, -5.522, 2.917], [-4.783, -2.761, 2.917], [-3.188, 0.0, 2.917], [-9.565, -5.522, 2.917], [0.0, 0.0, 2.917], [-7.979, -2.76, 4.893], [-6.388, -0.006, 4.876], [-4.778, 2.757, 4.867], [-6.385, -5.525, 4.884], [-4.797, -2.766, 4.878], [-3.184, 0.001, 4.88], [-9.553, -5.523, 4.881], [0.007, 0.005, 4.882], [-9.568, -1.833, 5.542], [-4.795, -4.608, 5.504], [-3.192, -1.853, 5.461], [-7.966, -4.598, 5.536], [-6.388, -1.842, 5.517], [-4.793, 0.915, 5.473], [-3.179, 3.681, 5.485], [-1.583, 0.924, 5.507], [-3.185, -1.862, 7.406], [-3.164, 3.683, 7.438], [-4.8, 0.908, 7.426], [-4.804, -4.611, 7.465], [-6.406, -1.839, 7.491], [-1.57, 0.918, 7.479], [-7.959, -4.587, 7.514], [-9.573, -1.829, 7.527], [-3.194, -0.018, 7.959], [-4.762, 2.759, 8.013], [-4.789, -2.766, 8.051], [-6.402, 0.01, 8.095], [-9.553, -5.51, 8.114], [-11.148, -2.792, 8.124], [-7.992, -2.757, 8.163], [-6.372, -5.504, 8.204], [-3.189, -0.042, 9.891], [-4.781, 2.72, 9.955], [-4.792, -2.732, 9.995], [-6.399, 0.018, 10.078], [-9.545, -5.54, 10.084], [-3.179, 5.464, 10.124], [-8.046, -2.719, 10.159], [-6.341, -5.504, 10.22], [-1.615, 0.878, 10.454], [-4.753, 0.891, 10.48], [-3.16, -1.862, 10.502], [-6.394, -1.834, 10.591], [-9.642, -1.824, 10.797], [-3.201, 3.584, 10.82], [-7.996, -4.577, 10.845], [-4.72, -4.506, 10.873], [-2.012, 0.866, 12.258], [-4.409, 0.6, 12.286], [-2.82, -1.615, 12.33], [-6.386, -2.152, 12.407], [-7.298, -7.031, 12.621], [-3.522, 2.906, 12.775], [-4.392, -3.764, 12.852], [-7.826, -4.518, 12.908], [-8.411, -2.211, 13.693], [-0.914, -0.458, 13.777], [-4.698, -1.357, 13.78], [-5.791, -5.396, 14.067], [-1.341, 2.033, 14.075], [-5.391, 1.1, 14.207], [-9.905, -4.016, 14.449], [-6.272, -3.142, 14.568], [-2.526, -2.18, 14.61], [-3.078, 0.237, 14.874], [-6.8, -0.73, 15.007], [-7.282, -7.191, 15.118], [-7.799, -4.826, 15.59], [-3.536, 2.568, 15.515], [-4.154, -3.904, 15.583], [-8.315, -2.522, 16.104], [-0.92, -0.666, 16.17], [-4.614, -1.562, 16.127], [-5.671, -5.695, 16.623], [-1.426, 1.661, 16.577], [-5.133, 0.758, 16.612], [-9.902, -4.271, 17.055], [-2.464, -2.43, 17.101], [-6.173, -3.327, 17.121], [-10.419, -1.928, 17.66], [-2.97, -0.069, 17.575], [-6.704, -0.985, 17.621], [-7.747, -5.105, 18.121], [-3.484, 2.255, 18.075], [-7.218, 1.329, 18.095], [-8.268, -2.771, 18.586], [-4.014, 4.566, 18.676], [-4.544, -1.835, 18.611], [-1.331, 1.402, 19.106], [-5.041, 0.513, 19.125], [-8.81, -0.444, 19.16], [-9.823, -4.525, 19.589], [-5.578, 2.855, 19.635], [-6.105, -3.578, 19.633], [-10.378, -2.243, 20.214], [-2.862, -0.334, 20.157], [-6.633, -1.227, 20.237]]}}], "notes_on_the_results": {"notes": ["the relaxation of cell 3 stopped before it had settled, so those values aren't a fully relaxed interface's", "in 1 of its 3 cells the two crystals have mixed, so the interface isn't abrupt: the barrier there is that of the mixed layer found, and not of the contact's own crystal and face, and the interface energy includes the heat of that reaction, as far as this thin cell and short search let it go", "the search could add or remove atoms at the chemical potentials given, as if from a reservoir, and the interface energy includes what that gained; had the two crystals been their only source, with pure elements left over, the same cells would give 2.73 J/m², or less if those elements reacted in turn"]}, "run_times": ["structure search with the learned potential PET-MAD, 3 runs (213 to 229 atoms): 990 to 1,133 s each on 16 vCPUs (AMD EPYC).", "r²SCAN relaxation in our DFT code, 3 runs (213 to 229 atoms): 477 to 1,761 s each on 16 vCPUs (AMD EPYC).", "r²SCAN single point in our DFT code (229 atoms): 1,012 s on 60 vCPUs (AMD EPYC).", "r²SCAN single point in our DFT code (213 atoms): 206 s on 60 vCPUs (Intel Xeon).", "r²SCAN single point in our DFT code (215 atoms): 201 s on 16 vCPUs (AMD EPYC)."]}